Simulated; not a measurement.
{"formula": "Ag3As", "space_group": "Pm-3m", "property": "Bader charges", "method": {"name": "r²SCAN, with Bader's analysis of the density", "program": "our DFT code", "known_error": "In our tests on over 100 crystals, our DFT code's and VASP's mean charges of an element differed by 0.01 e in the median, and by about 0.3 e at most, in perchlorates, where our DFT code's match a calculation with all the electrons."}, "notes": ["A Bader charge is not an oxidation state: in a salt it's usually smaller, and in an alloy it also counts how the atoms share the space.", "Our own script averages the atoms' charges, and gives any maximum of the density on a bond between two like atoms of a non-metal or metalloid to those atoms.", "Electrons between the atoms, as in an electride, count as an atom's unless the density has a maximum there."], "values": {"mean_charges_e": {"Ag": 0.11, "As": -0.32}, "mean_basin_volumes_Å3": {"Ag": 16.9, "As": 19.7}}, "structure": {"cell": {"a": 4.132}, "sites": [["Ag", "3c", 0, 0.5, 0.5], ["As", "1a", 0, 0, 0]], "relaxed_in": "r²SCAN", "starting_structure": "a calculated one from the Alexandria database"}, "ground_state": {"method": "r²SCAN", "program": "our DFT code", "energy_above_hull_meV_per_atom": 97, "magnetic_order": "none"}, "notes_on_the_results": {"notes": ["The remaining notes are on the crystal's structure and ground state.", "Another structure of this formula, one built by analogy with a form of Ag₃Sb, in space group Pmmn, lies 11 meV per atom below the crystal."]}, "run_times": {"this_property": ["Our DFT code, r²SCAN single point with Bader charges (4 atoms, 3,456 k-points): 7 s on 4 vCPUs (AMD EPYC)."]}}